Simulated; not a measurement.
{"formula": "Ti2NbSn", "space_group": "Ama2", "property": "relaxed structure and formation energy", "method": {"name": "r²SCAN", "program": "dft", "known_error": "On alloys and other crystals with few anions or none in our tests, it missed measured formation enthalpies by 0.05 eV per atom and volumes by 1.5% on average. Its competing phases and elements may have used any of our builds. Put on one zero, their energies agreed within 0.13 meV per atom in nine of ten, but about one magnetic run in fifty ended in another state."}, "notes": ["A learned potential took the relaxation's first steps, and DFT finished it. No distortion of lower symmetry was looked for, except any that an order of spins or orbitals brings, so the crystal may be unstable against one.", "The values with spin–orbit coupling rest on a further run, with no atom moved and the spins started along c. All the others leave it out.", "The hull is built from a list of measured and predicted phases of these elements, in the same method. Most of those were relaxed by a learned potential and then loosely by DFT, which in a few left the potential's cell as it was.", "In our tests the cohesive energies of 22 transition metals missed by 0.4 eV per atom on average, and a compound carries its elements' errors in proportion.", "The states at the Fermi level are averaged over about 0.1 eV.", "A label such as Ti1 counts that element's sites, in the structure's order.", "The formation energy is relative to ω-Ti (lower in r²SCAN than its usual form), bcc Nb and grey Sn.", "r²SCAN puts grey tin, the reference for Sn, about 0.1 eV per atom too far below white tin, the metal (against the real difference in Mehl et al., arXiv:2010.07168). So a metal's formation energy can be about 0.1 eV too high for each Sn atom, as our fit to measured intermetallics also finds, with a wide scatter. That changes its energy above the hull only where elemental Sn is a competing phase.", "r²SCAN can give a metal moments that are too large, or that the real one lacks, and can choose the wrong order."], "values": {"formation_energy_eV_per_atom": -0.302, "energy_above_hull_meV_per_atom": 56, "cohesive_energy_eV_per_atom": 5.07, "band_gap_eV": 0.0, "states_at_fermi_level_per_eV_per_atom": 1.09, "unenhanced_sommerfeld_coefficient_mJ_per_K2_per_mol_of_atoms": 2.57, "density_g_per_cm3": 6.99, "volume_Å3_per_atom": 18.26, "magnetic_order": "ferromagnetic", "kind_of_order_is_decided_in_this_method": true, "net_moment_μB_per_formula_unit": 1.58, "formation_energy_with_spin_orbit_eV_per_atom": -0.302, "band_gap_with_spin_orbit_eV": 0.0, "states_at_fermi_level_with_spin_orbit_per_eV_per_atom": 1.09, "dimensions_of_bonding": 3, "is_polar": true, "nearest_neighbours_Å": {"Ti–Nb": 2.62, "Ti–Ti": 2.66, "Ti–Sn": 2.91}, "neighbours": {"Ti1": "6 Ti (2 at 2.66, 2 at 3.17 and 2 at 3.30 Å), 4 Sn (2 at 2.93 and 2 at 2.95 Å) and 4 Nb (2 at 3.14 and 2 at 3.27 Å)", "Ti2": "4 Nb (2 at 2.62 and 2 at 3.24 Å), 4 Sn (1 at 2.91, 1 at 2.93 and 2 at 2.95 Å) and 6 Ti (2 at 3.17, 2 at 3.28 and 2 at 3.30 Å)", "Nb": "8 Ti (2 at 2.62 and 6 at 3.14 to 3.27 Å), 4 Sn (1 at 2.93, 1 at 2.95 and 2 at 2.98 Å) and 2 Nb at 3.21 Å", "Sn": "8 Ti (1 at 2.91, 3 at 2.93 and 4 at 2.95 Å) and 4 Nb (1 at 2.93, 1 at 2.95 and 2 at 2.98 Å) [icosahedron]"}, "lowest_mixture_of_other_formulas": [{"formula": "Ti3Sn", "space_group": "Pm-3n", "share_of_atoms": 0.5, "formation_energy_eV_per_atom": -0.344, "structure_is_by_analogy": true}, {"formula": "TiNb12Sn3", "space_group": "Pmmm", "share_of_atoms": 0.286, "formation_energy_eV_per_atom": -0.191, "structure_is_from": "Alexandria"}, {"formula": "Ti3NbSn2", "space_group": "P-3m1", "share_of_atoms": 0.214, "formation_energy_eV_per_atom": -0.379, "structure_is_by_analogy": true}], "energy_above_that_mixture_meV_per_atom": 6}, "structure": {"cell": {"a": 5.311, "b": 7.416, "c": 7.416}, "sites": [["Ti", "4a", 0, 0, 0], ["Ti", "4b", 0.25, 0.1293, 0.3862], ["Nb", "4b", 0.25, 0.3789, 0.1359], ["Sn", "4b", 0.25, 0.255, 0.7579]], "relaxed_in": "r²SCAN", "before_relaxation": {"source": "a calculated one from the Open Quantum Materials Database", "space_group": "Ama2", "cell": {"a": 5.286, "b": 7.407, "c": 7.412}, "sites": [["Ti", "4a", 0, 0, 0], ["Ti", "4b", 0.25, 0.1298, 0.389], ["Nb", "4b", 0.25, 0.3757, 0.1392], ["Sn", "4b", 0.25, 0.2571, 0.7586]]}}, "notes_on_the_results": {"notes": ["The crystal lies 56 meV per atom above another structure of this formula, one from OQMD in space group Cmcm. That structure has a formation energy of −0.358 eV per atom and 18.0 Å³ per atom, and is listed with 8 atoms in its primitive cell. On its own mesh of k-points, that structure's gap is zero in r²SCAN."]}, "run_times": {"relaxation_and_ground_state": ["The learned potential PET-MAD, first guess at the structure, which DFT may not use (8 atoms): 14 s on 4 vCPUs (AMD EPYC).", "r²SCAN single point, 4 runs (8 atoms): from 15 s (54 k-points, spin-polarised) to 54 s (360 k-points, spin-polarised, light settings) on 4 vCPUs (Intel Xeon), summing to 2.0 min.", "r²SCAN single point, 8 runs (spin-polarised): from 29 s (8 atoms, 600 k-points) to 2.1 min (16 atoms, 300 k-points) on 16 vCPUs (Intel Xeon), summing to 9.0 min.", "r²SCAN relaxation, 2 runs (spin-polarised, 6 steps): 29 s (8 atoms, 250 k-points) and 2.3 min (16 atoms, 144 k-points) on 16 vCPUs (Intel Xeon).", "r²SCAN single point (8 atoms, 320 k-points, spin-polarised, light settings): 8.7 min on 4 vCPUs (Intel Xeon).", "r²SCAN single point, 2 runs (16 atoms, 180 k-points, spin-polarised, light settings): 3.3 to 11 min each on 16 vCPUs (Intel Xeon).", "r²SCAN single point with band energies (8 atoms, 600 k-points, bands at 260 k-points, spin-polarised): 34 s on 16 vCPUs (Intel Xeon).", "r²SCAN single point with density of states (8 atoms, 128 k-points, 1,024-point k-mesh for the density of states, spin-polarised): 22 s on 16 vCPUs (Intel Xeon).", "r²SCAN+SOC single point with density of states (8 atoms, 128 k-points, 1,024-point k-mesh for the density of states): 65 s on 16 vCPUs (Intel Xeon).", "Together these used 8.2 vCPU-hours."]}}